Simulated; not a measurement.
{"formula": "Ga4SnSb2Se", "space_group": "I-42m", "property": "point defect", "of": {"defect": "Se vacancy"}, "method": {"name": "DD-RSH-CAM supercell at one k-point, with the atoms held where r²SCAN+rVV10 left them after a search in PBEsol, and corrected for its size", "program": "VASP 6.6.1, with our DFT code for the band gap and the permittivities, and pydefect 0.10.1 for the correction", "known_error": "Seven anion vacancies' levels were 0.2 eV from measured ones on average."}, "notes": ["Those differ slightly, which adds to the error of any difference between the runs, and can by itself fail a check.", "The remaining notes are on the crystal's structure and ground state.", "The ground state's two gaps alone don't show whether spin–orbit coupling has inverted the bands.", "With spin–orbit coupling a gap in r²SCAN+rVV10 is usually too narrow, unless the bands are inverted, so it needn't be nearer the real one than the gap without."], "caution": "Some of these results are doubtful; see the notes after them.", "values": {"host_band_gap_eV": 0.75, "stable_charges": [0, -2], "transition_levels": [{"charges": "0/-2", "above_valence_band_eV": 0.5, "below_conduction_band_eV": 0.24}]}, "structure": {"cell": {"a": 6.032, "c": 12.081}, "sites": [["Ga", "8i", 0.2473, 0.2473, 0.3778], ["Sn", "2a", 0, 0, 0], ["Sb", "4d", 0, 0.5, 0.25], ["Se", "2b", 0, 0, 0.5]], "relaxed_in": "r²SCAN+rVV10", "starting_structure": "a calculated one from the Alexandria database"}, "ground_state": {"method": "r²SCAN+rVV10", "program": "our DFT code", "energy_above_hull_meV_per_atom": 47, "magnetic_order": "none"}, "notes_on_the_results": {"notes": ["Charges from +2 to −2 were calculated, in a supercell of 48 atoms whose images lie 11.3 Å apart. There, at one mean-value k-point, away from Γ, VASP relaxed 13 defect structures with PBEsol, and then, with r²SCAN+rVV10, the best at each charge that the defect held. A relaxation stops, often at its first step in the second functional, once it is predicted to gain under 4 meV more in the first or 8 meV in the second, and that gain is counted. One that runs out of steps may have up to 50 meV left. The size correction (after Kumagai and Oba) uses a static permittivity of 16.0 to 17.5 by axis, from our DFT code's perturbation theory with r²SCAN. That functional gives this crystal a direct gap of only 0.35 eV, so the permittivity is a rough one, from a coarse k-mesh that avoids the points of high symmetry.", "VASP then ran DD-RSH-CAM on five of the defect's structures and on the perfect cell, with the atoms held. Those are the states that were stable in r²SCAN or might become so, and the hybrid hasn't tested any other charge. The valence-band top is the perfect cell's highest level, moved by r²SCAN's step from its k-point to the true top, and the gap of 0.7 eV is DD-RSH-CAM's by our DFT code. These values leave out spin–orbit coupling, which narrows the ground state's gap by 0.12 eV. DD-RSH-CAM's share of exact exchange falls from 100% at short range to 6% at long range, which is the inverse of the crystal's electronic permittivity, and is half way between at 0.4 Å.", "As the Fermi level rises through the gap, the defect's charge goes from 0 to −2. (0/−2) lies 0.50 eV above the valence-band top and 0.24 eV below the conduction-band bottom. It takes more than one electron at once (negative U), and there the charge −1 lies 0.30 eV higher. No positive state was found to be stable in the gap (though the crossing (+2/0) lies only 0.03 eV inside the valence band).", "Counting from the valence-band top, the study from r²SCAN+rVV10's energies, in HSE06's gap of 0.7 eV, has (0/−2) at 0.40 eV. That puts (0/−2) 0.27 eV below HSE06's conduction-band bottom.", "At a charge of 0, its 4 nearest Ga (at first 2.57 Å away) move by up to 0.5 Å outwards and 0.6 Å inwards. At a charge of −2, its 4 nearest Ga (at first 2.57 Å away) move about 0.55 Å inwards.", "That near the conduction-band bottom, and at so high a charge, (0/−2) may not lie in the gap at all, given the error of the correction for the cell's size.", "The remaining notes are on the crystal's structure and ground state.", "In r²SCAN+rVV10, a gap as narrow as this crystal's is often half the real one, or less."]}, "run_times": {"this_property": ["Our DFT code, r²SCAN DFPT permittivity and Born charges with their ground state (8 atoms, 200 k-points, further k-points of its own for the field's response): 15 min on 4 vCPUs (AMD EPYC 7R43).", "Our DFT code, RPA@r²SCAN dielectric matrix at one q-point with its ground state (8 atoms, 4 k-points, 917 empty bands, 150 eV screening cutoff): 17 s on 16 vCPUs (AMD EPYC).", "Our DFT code, DD-RSH-CAM single point (8 atoms, 75 k-points): 34 s on 16 vCPUs (AMD EPYC).", "Our DFT code, DD-RSH-CAM's screened stand-in single point with band energies (8 atoms, 75 k-points, bands at 2 k-points): 46 s on 16 vCPUs (AMD EPYC).", "Our DFT code, r²SCAN single point, 2 runs (8 atoms): 7 s (75 k-points) and 12 s (200 k-points) on 4 vCPUs (AMD EPYC).", "Our DFT code, r²SCAN single point with band energies, 4 runs (8 atoms, 5×5×5 k-mesh): from 6 s (bands at 4 k-points) to 19 s (bands at 70 k-points) on 4 vCPUs, summing to 44 s.", "Our DFT code, HSE06 single point with band energies (8 atoms, 75 k-points, bands at 2 k-points): 41 s on 16 vCPUs (AMD EPYC).", "Our DFT code, r²SCAN DFPT permittivity and Born charges with their ground state (8 atoms, 75 k-points): 9.6 min on 4 vCPUs (AMD EPYC 9R45).", "Our DFT code, r²SCAN DFPT Γ-point phonons with their ground state (8 atoms, 75 k-points): 12 min on 16 vCPUs (AMD EPYC).", "pydefect, finite-size charge corrections, 18 runs: 2 s each on 4 vCPUs, summing to 36 s.", "Its runs, timed or not, include those on the perfect crystal, and the semilocal search for the defect's structures."]}}